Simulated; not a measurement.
{"material": "amorphous Si₂₄Ge₂₂S₄₈Te₆", "family": "infrared chalcogenide glasses", "design": {"base": "S", "second": "Ge", "second_percent": 22, "third": "Si", "third_percent": 24, "fourth": "Te", "fourth_percent": 6}, "nominal_atomic_percent": {"Ge": 22.0, "S": 48.0, "Si": 24.0, "Te": 6.0}, "method": "One cell of this glass, which learned potentials quenched from the melt and DFT then relaxed. One cell's values scatter about the glass's. The melts were cooled under a load, which was chosen to bring six trial glasses near their measured densities. So fast a quench leaves more disorder than a real glass has, and the composition may really crystallise or unmix. VASP then calculated the cells in r²SCAN+rVV10 at one k-point, without spin. A cell counts as relaxed if no force is over 0.15 eV/Å. A learned potential proposes how the ions follow a strain or a field, and directions in which it slides are pinned. That can leave one cell's modulus a fifth too high. The moduli are Voigt's averages, an upper bound. Neighbours are counted within 0.4 Å of the sum of their covalent radii but not across four-membered rings, and their means are over the atoms. The mean bond length averages each kind of bond's median. The formation energy is from the elements' crystals and molecules, whose runs had their own cutoff and k-meshes, with no correction. The electrons' responses are plain r²SCAN's. The spectrum is of independent electrons on a finer mesh, with the empty bands raised by HSE06's shift. Tauc's line is fitted where α is 100,000 to 400,000 per cm. The index is at 1550 nm, from that spectrum alone. The index leaves out the defects' absorption, below the Tauc gap or under 0.25 eV in r²SCAN. A nearly gapless cell's index can be a fifth from the others'.", "check_against_measurements": {"summary": "Against measurements on chalcogenide films and glasses, this method's mean error, and its root-mean-square error in a change, were: density 3% low and 4% (32 cases, and 1 with no value); Young's modulus 14% low and 20% (32 cases); index 7% high and 11% (18 cases); dielectric constant κ 4% high and 24% (8 cases, and 2 with no value); Tauc gap 22% low and 29% (27 cases). Over amorphous materials of all sorts, they were 1% high and 2% for 50 bond lengths, and 1% high and 13% for 53 coordination numbers. Between like materials the Tauc gap did no better than predicting no change. There were too few cases to judge dielectric constant κ. No formation energy or thermal conductivity was compared.", "properties": {"density": {"bar": "met", "least_change_taken_as_resolved": "10%"}, "Young's modulus": {"bar": "missed, with an error in a change of 20%, against a bar of 13% and 44% for predicting no change", "least_change_taken_as_resolved": "22%"}, "refractive index": {"bar": "missed, with an error in a change of 11%, against a bar of 3.5% and 22% for predicting no change", "least_change_taken_as_resolved": "13%"}, "mean bond length": {"bar": "missed, with an error in a change of 2.7% among films, against a bar of 2% and 22% for predicting no change", "least_change_taken_as_resolved": "4%"}, "mean coordination number": {"bar": "missed, with an error in a change of 13% (15% among films), against a bar of 10% and 69% for predicting no change", "least_change_taken_as_resolved": "17%"}}, "failed": {"Tauc gap, between like materials": "an error in a change of 29%, against a bar of 9% and 24% for predicting no change"}}, "atoms_in_the_cell": {"Ge": 22, "S": 48, "Si": 24, "Te": 6}, "density_g_per_cm3": 2.886, "youngs_modulus_gpa": 24.557, "mean_coordination": 2.88, "mean_bond_length_angstrom": 2.281, "formation_energy_ev_per_atom": -0.352, "refractive_index": 2.543, "bulk_modulus_gpa": 17.197, "shear_modulus_gpa": 9.729, "hse06_gap_between_levels_at_gamma_ev": 0.999, "failures": ["It gave no response to a field. The electrons didn't reach self-consistency."], "structure_from_the_learned_potential": {"cubic_cell_side_angstrom": 13.79, "positions_angstrom": {"Ge": [[2.275, 5.947, 6.904], [4.708, 6.131, 8.026], [9.113, 13.49, 4.333], [8.348, 1.79, 11.32], [10.567, 4.169, 5.037], [13.486, 5.863, 5.564], [12.296, 6.944, 3.528], [5.721, 9.143, 8.928], [11.864, 4.358, 0.508], [8.386, 4.641, 8.276], [4.576, 7.292, 10.187], [7.564, 3.419, 0.953], [12.422, 2.642, 2.238], [7.391, 1.128, 7.027], [5.959, 4.121, 8.782], [10.378, 1.156, 2.689], [12.923, 9.349, 10.468], [12.838, 3.673, 4.422], [10.064, 5.934, 3.455], [5.004, 2.818, 1.495], [9.49, 5.053, 1.162], [7.155, 3.7, 12.288]], "S": [[5.978, 5.276, 5.011], [0.756, 8.41, 8.917], [13.369, 6.474, 11.571], [2.735, 3.827, 6.014], [12.346, 11.231, 9.123], [4.579, 11.125, 10.912], [3.011, 0.082, 12.0], [3.859, 9.126, 1.006], [7.896, 12.108, 8.187], [10.478, 13.398, 6.183], [1.678, 1.833, 9.274], [4.413, 10.393, 7.507], [2.409, 0.061, 4.774], [2.82, 7.259, 11.543], [9.994, 12.018, 11.926], [12.544, 12.315, 0.401], [9.445, 9.038, 9.265], [9.55, 11.188, 1.675], [2.293, 10.273, 4.123], [0.62, 1.595, 2.228], [0.554, 9.366, 1.386], [1.659, 5.059, 8.974], [3.439, 5.633, 3.025], [9.324, 5.725, 10.053], [8.824, 10.517, 5.211], [7.12, 10.185, 13.126], [10.137, 1.583, 12.735], [8.864, 7.435, 4.59], [13.553, 0.134, 11.238], [13.311, 1.869, 5.681], [12.295, 3.345, 10.41], [6.381, 10.977, 2.694], [1.759, 12.089, 8.952], [1.037, 3.276, 12.459], [4.717, 2.351, 3.734], [11.651, 9.301, 13.384], [6.431, 7.524, 7.5], [2.302, 12.356, 1.608], [13.348, 12.573, 3.961], [4.748, 13.707, 8.926], [6.412, 7.234, 1.902], [6.295, 7.25, 11.68], [11.722, 9.128, 3.416], [5.674, 2.591, 7.178], [0.782, 10.49, 11.82], [4.915, 8.578, 4.424], [5.338, 0.498, 1.326], [11.674, 8.881, 6.66]], "Si": [[7.797, 10.373, 9.494], [1.639, 12.221, 3.662], [10.856, 10.211, 8.116], [10.795, 11.209, 13.728], [0.227, 2.164, 10.799], [7.145, 13.732, 0.386], [0.454, 0.721, 4.194], [7.92, 5.864, 11.617], [13.456, 10.454, 13.564], [4.819, 13.291, 11.031], [1.67, 13.738, 10.306], [3.857, 11.751, 8.99], [7.939, 11.467, 11.602], [2.362, 10.276, 1.965], [4.141, 4.214, 4.498], [5.457, 9.085, 2.427], [7.549, 11.483, 0.972], [5.227, 6.654, 3.6], [1.232, 6.788, 10.141], [13.061, 4.425, 12.095], [6.99, 13.613, 11.84], [8.934, 1.443, 0.735], [9.545, 11.637, 6.893], [10.302, 8.969, 5.006]], "Te": [[8.59, 2.507, 4.451], [9.269, 7.059, 13.366], [11.345, 5.373, 7.154], [9.256, 2.061, 8.847], [13.472, 6.241, 1.339], [4.886, 3.339, 11.078]]}}, "structure_relaxed_by_dft": {"cubic_cell_side_angstrom": 13.809, "positions_angstrom": {"Ge": [[2.229, 5.958, 6.997], [4.713, 6.216, 8.072], [9.16, 13.471, 4.235], [8.31, 1.959, 11.452], [10.614, 3.928, 5.112], [13.452, 5.69, 5.781], [12.403, 6.804, 3.762], [5.716, 9.284, 8.886], [11.912, 4.37, 0.658], [8.471, 4.894, 8.418], [4.61, 7.481, 10.188], [7.544, 3.479, 1.126], [12.489, 2.56, 2.245], [7.428, 1.219, 7.114], [5.989, 4.209, 8.826], [10.458, 1.085, 2.66], [13.269, 10.014, 10.457], [12.924, 3.526, 4.471], [10.167, 5.793, 3.593], [5.022, 2.563, 1.652], [9.547, 5.053, 1.296], [7.143, 3.86, 12.468]], "S": [[5.931, 5.266, 5.131], [0.093, 8.309, 9.215], [13.508, 6.529, 12.013], [2.702, 3.831, 6.194], [12.226, 11.388, 9.094], [4.5, 11.249, 10.924], [2.947, 0.206, 11.998], [3.931, 8.957, 0.888], [7.836, 12.168, 7.967], [10.584, 13.326, 6.09], [1.676, 2.052, 9.307], [4.34, 10.528, 7.51], [2.463, 13.514, 4.432], [2.802, 7.648, 11.54], [9.927, 12.247, 11.675], [12.566, 12.233, 0.239], [9.372, 9.202, 9.443], [9.733, 10.836, 1.225], [2.023, 9.98, 3.803], [0.666, 1.495, 2.1], [0.558, 9.035, 0.843], [1.534, 5.246, 9.159], [3.374, 5.569, 3.169], [9.371, 5.906, 10.269], [8.875, 10.404, 5.189], [7.079, 10.302, 12.91], [10.149, 1.68, 12.814], [8.925, 7.313, 4.683], [13.53, 0.284, 11.163], [13.553, 1.668, 5.609], [12.305, 3.529, 10.594], [6.606, 10.753, 2.573], [1.762, 12.338, 8.86], [1.071, 3.282, 12.583], [4.646, 2.29, 3.93], [11.909, 9.459, 12.432], [6.379, 7.631, 7.466], [2.126, 12.077, 1.281], [13.279, 12.484, 3.762], [4.802, 0.032, 8.986], [6.397, 7.036, 1.967], [6.285, 7.404, 11.738], [11.827, 8.994, 3.517], [5.691, 2.675, 7.245], [1.06, 10.894, 11.71], [4.889, 8.586, 4.371], [5.592, 0.264, 1.749], [11.615, 8.749, 6.807]], "Si": [[7.716, 10.58, 9.422], [1.486, 11.978, 3.363], [10.746, 10.163, 8.124], [10.83, 11.273, 13.279], [0.224, 2.332, 10.854], [7.252, 13.704, 0.502], [0.526, 0.542, 4.016], [7.921, 6.014, 11.797], [13.62, 10.517, 13.383], [4.783, 13.415, 11.093], [1.652, 0.144, 10.269], [3.855, 11.916, 8.992], [7.813, 11.716, 11.482], [2.278, 10.007, 1.686], [4.103, 4.181, 4.642], [5.505, 8.943, 2.366], [7.666, 11.389, 0.818], [5.178, 6.598, 3.673], [1.151, 6.862, 10.447], [13.121, 4.456, 12.342], [6.9, 0.01, 11.976], [8.949, 1.511, 0.792], [9.564, 11.64, 6.8], [10.343, 8.863, 5.052]], "Te": [[8.556, 2.393, 4.494], [9.249, 7.165, 13.635], [11.268, 5.061, 7.35], [9.228, 2.231, 8.959], [13.757, 5.896, 1.776], [4.932, 3.411, 11.126]]}}, "run_times": ["melt and quench on a learned NEP in LAMMPS, and an anneal on PET-MAD-S 1.6, 6 runs (100 atoms): 1,001 to 1,395 s each on 4 vCPUs (AMD EPYC).", "r²SCAN+rVV10 relaxation in VASP, 6 runs (100 atoms): 338 to 1,427 s each on 16 vCPUs (AMD EPYC).", "r²SCAN response to a field in VASP, with no result: 3,359 s on 16 vCPUs (Intel Xeon).", "r²SCAN+rVV10 elastic constants in VASP, 6 runs (100 atoms): 770 to 1,288 s each on 16 vCPUs (AMD EPYC, Intel Xeon).", "HSE06 levels in VASP, 4 runs (100 atoms): 75 to 284 s each on 16 vCPUs (AMD EPYC, Intel Xeon).", "r²SCAN optical spectrum in VASP, 4 runs (100 atoms): 307 to 609 s each on 16 vCPUs (AMD EPYC, Intel Xeon).", "r²SCAN response to a field in VASP, 3 runs (100 atoms): 1,778 to 2,788 s each on 16 vCPUs (AMD EPYC, Intel Xeon).", "r²SCAN+rVV10 force constants in VASP, 3 runs (100 atoms): 494 to 751 s each on 16 vCPUs (AMD EPYC, Intel Xeon)."]}